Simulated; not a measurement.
{"property": "core-level binding energies and their shifts (XPS)", "surface": "hydroxylated α-Al₂O₃(0001), with 15.3 bridging OH per nm²", "species": "What this step leaves on the surface.", "step": "Oxidant's insertion, on hydroxylated α-Al₂O₃(0001), with 15.3 bridging OH per nm²: first AlMe₂(OiPr) monomer binds at O–H and loses Me as CH₄; and in this step O₃ enters a C–H bond of the grafted group's OiPr", "equation": "O–AlMe(OiPr)* + O₃ → O–AlMe(OCMe₂–OOOH)*", "notation": "A star marks what is bound to the surface. The atoms before a grafted atom count the surface's hydrogens that its ligands have taken, and it may be bonded to more. Me is methyl and OiPr is isopropoxo.", "molecules": ["AlMe₂(OiPr), isopropoxodimethylaluminium (DMAI)", "O₃, ozone"], "structure_from": "r²SCAN+rVV10 in our DFT code relaxed it, after a search with a learned potential. In that functional the step's energy is -2.91 eV, where a negative one is downhill. That doesn't show that the step occurs, and the product may have lower forms.", "series": ["Core levels after a step on several surfaces: first AlMe₂(OiPr) monomer binds at X–H and loses Me as CH₄; and in this step O₃ enters a C–H bond of the grafted group's OiPr, changing the surface", "Core levels after a step on hydroxylated α-Al₂O₃(0001), with 15.3 bridging OH per nm²: first AlMe₂(OiPr) monomer binds at O–H and loses Me as CH₄; and in this step O₃ enters a C–H bond of the grafted group's L, changing which ligand L reacts"], "slab": "The slab was cut from the bulk crystal, with 4 Al–O₃–Al layers, of which the lowest is held. Each outer Al was replaced by three H. Its back is bare and relaxed. Here its cell has 50 Al, 88 O, 30 H and 4 C in all, on 1.37 nm², which makes 0.73 of the added species per nm².", "definition": "A binding energy is the energy that takes one electron out of that atom's core shell, with the other electrons relaxed and the nuclei held, as in the main line of an X-ray photoelectron spectrum (XPS). It counts from the clean face's vacuum level, with the substrate's own lines held where they are on the clean face, as spectra are aligned in practice. A measured spectrum counts from the sample's Fermi level, and so lies several eV lower, so it's the distances between the lines here, the substrate's included, that compare with one. A shift is this line less the other, so that a positive one is a higher binding energy. Its initial-state part is the change in the depth of the shell's Kohn–Sham level without a hole, and its final-state part is the rest, which is negative where the hole is better screened. Satellites, multiplets and vibrations are left out.", "method": "Plane-wave PAW DFT in VASP 6.6.1, in r²SCAN, HSE06 and PBEsol, all on that one structure, with a cutoff of 450 eV, real-space projectors, Gaussian smearing of 0.05 eV, the Γ point, and the Coulomb kernel cut off across the vacuum. The PAW files are Al_GW, O, H and C. Each energy is the difference of two self-consistent total energies, with and without the hole (ΔSCF). The hole is spherical and has no spin, and the rest of the core is frozen. The runs have no spin. The electron leaves the slab. Our own classical correction turns the thin slab, with a hole in every cell, into a thick solid with one hole. It treats the hole as a charge in a layered dielectric (after Komsa and Pasquarello, Phys. Rev. Lett. 110, 095505, 2013), whose permittivity is the slab's own answer to a field in r²SCAN. With a hole the bands' fillings are held, with few or no empty bands, so VASP's warnings of too few bands and of their order are expected. The energy is minimised until a step gains under 3 meV, or for at most 16 steps (twice, if those still gain over 30), in PBEsol from the ground state's orbitals, and then in each other functional from the last one's. That aims at the state which grows out of the ground state, though where the hole pulls an empty level down, electrons can drift into it. Charges are Bader's, from critic2, and count the hole's own. They're only a rough guide to a shift, since a hole makes its atom's basin swell, and the border between two atoms of one element moves easily. So a species' gain of Bader electrons overstates what the hole draws from the slab, most of all where its atom is bonded to the surface. A bond here is a distance within about 0.4 Å of the sum of two covalent radii. For H that is 0.3 Å, so a line's fragment may be named without an H that bridges to the surface.", "scale": "The calculation gives only differences, so each functional is made to match one measured line of each element, which no shift depends on: Al 2p3/2 at 72.7 eV from the Fermi level in aluminium (as given by Preobrajenski et al., 2021), with HSE06 made to match r²SCAN on AlCl3 gas instead; O 1s at 539.9 eV in H2O gas (as given by Ozaki et al., 2016); C 1s at 290.84 eV in CH4 gas (as given by Wang and Chong, 2025). ", "known_errors": "Our lab check was on OH, water and small molecules on oxides, half of them on TiO₂. r²SCAN missed 14 measured shifts between two lines of one element in one sample by 0.30 eV on average, or 11% of their mean size (HSE06 by 0.31 eV and PBEsol by 0.29 eV), and by 1.1 at most, and had the right sign in 14 of the 14 of 0.2 eV or more. It missed 4 distances between lines of unlike elements by 0.34 eV on average, or 0.16% (HSE06 by 0.26 eV and PBEsol by 0.53 eV), and by 0.5 at most. That met our own marks. It had no case like this one, with such a species on this sort of substrate, so these values' errors may be larger. The scale of Al is set in a metallic crystal, and carries over to other materials less well. On such scales r²SCAN's binding energies of gases were off from measurements by -0.1 to +0.1 eV for Sn, -1.2 to -0.3 eV for Ti, -1.1 to -0.3 eV for Cr, +0.3 to +0.4 eV for Fe and +0.2 to +0.9 eV for Co (at most 0.3%), and no other element was tested. A distance between such a line and another element's has that error too, and shifts between like compounds should be surer. On the molecules by which we chose the PAW files, r²SCAN's shifts differed on average from those of all-electron PySCF, whose whole core relaxes, by 0.15 eV for Al (6%; 6 molecules; 0.09 eV in the final-state part alone), 0.03 eV for O (2%; 8 molecules; 0.05 eV in the final-state part alone) and 0.05 eV for C (1%; 10 molecules; 0.03 eV in the final-state part alone). In tests on a few insulators and semiconductors, a line moved by 0.03 eV on average and 0.16 at most with the holes twice as far apart, at the same coverage (21 holes, in PBEsol); by 0.03 eV on average and 0.10 at most with a thicker slab (9 holes, in PBEsol); by 0.01 eV on average and 0.08 at most with a finer k-mesh (15 holes, in PBEsol); by 0.03 eV on average and 0.13 at most with a cutoff of 600 eV and exact projectors (9 holes, in r²SCAN). Between our thin slabs of one compound, the distance of the substrate's own lines from each other varies by up to about 0.4 eV (0.7 in SrTiO₃). No shift of a surface species from a free molecule was checked against measurements, and such a one also has the error of the face's vacuum level. The lines are for this coverage, and include the field of the species in the other cells. In three PBEsol tests outside metals, a quarter of the coverage moved a line by 0.14 to 0.37 eV, or 14 to 27% of the species' change to the vacuum level. A line also depends on its structure: bonds 0.02 Å shorter moved one molecule's Hf 4f by 0.22 eV.", "substrate": {"about": "Its own lines are of a hole on one atom near the clean slab's middle, which is only 4 Å under its outermost atoms, moved by their initial-state shifts to the mean of that element's atoms there.", "binding_energy_eV": {"Al 2p3/2": {"r²SCAN": 77.52, "HSE06": 77.42, "PBEsol": 77.28}, "O 1s": {"r²SCAN": 534.24, "HSE06": 534.16, "PBEsol": 534.34}}, "standard_deviation_of_those_atoms'_levels_in_r²SCAN_eV": {"Al": 0.13, "O": 0.04}, "electronic_permittivity_in_the_slab's_middle_in_r²SCAN": 3.1, "change_of_the_vacuum_level_from_the_clean_face's_in_r²SCAN_eV": 0.92}, "lines": [{"line": "Al 2p3/2", "atom": "Al1", "which_is": "Al in C4H10AlO4, bonded to O and C, and to 2 O of the surface", "atoms_like_it_with_itself": 1, "bond_lengths_ang": {"O": [1.82], "C": [1.97], "surface O": [1.78, 1.91]}, "height_over_the_clean_face's_outermost_heavy_atom_ang": 1.3, "binding_energy_eV": {"r²SCAN": 77.45, "HSE06": 77.38, "PBEsol": 77.29}, "shifts": [{"from": "the substrate's own line", "eV": {"r²SCAN": -0.08, "HSE06": -0.03, "PBEsol": 0.01}, "initial-state_part_in_r²SCAN_eV": -0.32, "final-state_part_in_r²SCAN_eV": 0.24}, {"from": "free AlMe2(OiPr)'s Al bonded to O and 2 C", "eV": {"r²SCAN": -1.99, "HSE06": -2.05, "PBEsol": -2.09}, "initial-state_part_in_r²SCAN_eV": -1.04, "final-state_part_in_r²SCAN_eV": -0.95}], "in_r²SCAN": {"bader_charge_without_and_with_the_hole_e": [2.44, 2.74], "species'_gain_of_bader_electrons_with_the_hole": 0.28, "correction_for_the_hole's_images_already_included_eV": 2.43}}, {"line": "O 1s", "atom": "O2", "which_is": "O in C4H10AlO4, bonded to C and Al", "atoms_like_it_with_itself": 1, "bond_lengths_ang": {"C": [1.38], "Al": [1.82]}, "hydrogen_bonds": ["accepted from O, 1.73 Å from the H"], "height_over_the_clean_face's_outermost_heavy_atom_ang": 2.2, "binding_energy_eV": {"r²SCAN": 534.95, "HSE06": 534.89, "PBEsol": 535.06}, "shifts": [{"from": "the substrate's own line", "eV": {"r²SCAN": 0.71, "HSE06": 0.74, "PBEsol": 0.72}, "initial-state_part_in_r²SCAN_eV": 0.31, "final-state_part_in_r²SCAN_eV": 0.4}, {"from": "free AlMe2(OiPr)'s O bonded to C and Al", "eV": {"r²SCAN": -1.85, "HSE06": -1.85, "PBEsol": -1.86}, "initial-state_part_in_r²SCAN_eV": -1.01, "final-state_part_in_r²SCAN_eV": -0.84}], "in_r²SCAN": {"bader_charge_without_and_with_the_hole_e": [-1.39, -0.79], "species'_gain_of_bader_electrons_with_the_hole": 0.12, "correction_for_the_hole's_images_already_included_eV": 2.54}}, {"line": "C 1s", "atom": "C3", "which_is": "C in C4H10AlO4, bonded to 3 H and Al", "atoms_like_it_with_itself": 1, "bond_lengths_ang": {"H": [1.09, 1.1, 1.1], "Al": [1.97]}, "height_over_the_clean_face's_outermost_heavy_atom_ang": 2.7, "binding_energy_eV": {"r²SCAN": 287.12, "HSE06": 287.14, "PBEsol": 287.22}, "shifts": [{"from": "free AlMe2(OiPr)'s C bonded to 3 H and Al", "eV": {"r²SCAN": -2.46, "HSE06": -2.47, "PBEsol": -2.45}, "initial-state_part_in_r²SCAN_eV": -1.55, "final-state_part_in_r²SCAN_eV": -0.91}], "in_r²SCAN": {"bader_charge_without_and_with_the_hole_e": [-0.67, -1.32], "species'_gain_of_bader_electrons_with_the_hole": 0.1, "correction_for_the_hole's_images_already_included_eV": 2.57}}, {"line": "O 1s", "atom": "O4", "which_is": "O in C4H10AlO4, bonded to H and O", "atoms_like_it_with_itself": 1, "bond_lengths_ang": {"H": [1.01], "O": [1.39]}, "hydrogen_bonds": ["donated to O, 1.61 Å from the H"], "height_over_the_clean_face's_outermost_heavy_atom_ang": 2.6, "doubt": "Its energy was slow to settle, probably as electrons drifted into a level that the hole pulls down. So every functional's value may include some or all of that transfer, and a measured line may be split, or lie higher. ", "binding_energy_eV": {"r²SCAN": 537.53, "HSE06": 537.59, "PBEsol": 537.52}, "shifts": [{"from": "the substrate's own line", "eV": {"r²SCAN": 3.29, "HSE06": 3.43, "PBEsol": 3.18}, "initial-state_part_in_r²SCAN_eV": 2.76, "final-state_part_in_r²SCAN_eV": 0.53}, {"from": "free O3's O bonded to O", "eV": {"r²SCAN": -4.22, "HSE06": -4.17, "PBEsol": -4.25}, "initial-state_part_in_r²SCAN_eV": -2.73, "final-state_part_in_r²SCAN_eV": -1.49}], "in_r²SCAN": {"bader_charge_without_and_with_the_hole_e": [-0.63, -0.37], "species'_gain_of_bader_electrons_with_the_hole": 0.12, "correction_for_the_hole's_images_already_included_eV": 2.54}}, {"line": "O 1s", "atom": "O5", "which_is": "O in C4H10AlO4, bonded to C and O", "atoms_like_it_with_itself": 1, "bond_lengths_ang": {"C": [1.45], "O": [1.51]}, "hydrogen_bonds": ["accepted from O, 1.91 Å from the H"], "height_over_the_clean_face's_outermost_heavy_atom_ang": 2.7, "doubt": "Its energy was slow to settle, probably as electrons drifted into a level that the hole pulls down. So every functional's value may include some or all of that transfer, and a measured line may be split, or lie higher. ", "binding_energy_eV": {"r²SCAN": 536.71, "HSE06": 536.89, "PBEsol": 536.75}, "shifts": [{"from": "the substrate's own line", "eV": {"r²SCAN": 2.47, "HSE06": 2.73, "PBEsol": 2.41}, "initial-state_part_in_r²SCAN_eV": 2.71, "final-state_part_in_r²SCAN_eV": -0.24}, {"from": "free O3's O bonded to O", "eV": {"r²SCAN": -5.04, "HSE06": -4.87, "PBEsol": -5.02}, "initial-state_part_in_r²SCAN_eV": -2.78, "final-state_part_in_r²SCAN_eV": -2.26}], "in_r²SCAN": {"bader_charge_without_and_with_the_hole_e": [-0.63, -0.39], "species'_gain_of_bader_electrons_with_the_hole": 0.11, "correction_for_the_hole's_images_already_included_eV": 2.57}}, {"line": "O 1s", "atom": "O6", "which_is": "O in C4H10AlO4, bonded to 2 O", "atoms_like_it_with_itself": 1, "bond_lengths_ang": {"O": [1.39, 1.51]}, "height_over_the_clean_face's_outermost_heavy_atom_ang": 2.7, "doubt": "Its energy was slow to settle, probably as electrons drifted into a level that the hole pulls down. So every functional's value may include some or all of that transfer, and a measured line may be split, or lie higher. ", "binding_energy_eV": {"r²SCAN": 538.42, "HSE06": 538.59, "PBEsol": 538.47}, "shifts": [{"from": "the substrate's own line", "eV": {"r²SCAN": 4.18, "HSE06": 4.44, "PBEsol": 4.13}, "initial-state_part_in_r²SCAN_eV": 4.2, "final-state_part_in_r²SCAN_eV": -0.02}, {"from": "free O3's O bonded to 2 O", "eV": {"r²SCAN": -8.88, "HSE06": -8.93, "PBEsol": -8.78}, "initial-state_part_in_r²SCAN_eV": -6.3, "final-state_part_in_r²SCAN_eV": -2.58}], "in_r²SCAN": {"bader_charge_without_and_with_the_hole_e": [-0.1, -0.03], "species'_gain_of_bader_electrons_with_the_hole": 0.12, "correction_for_the_hole's_images_already_included_eV": 2.57}}, {"line": "C 1s", "atom": "C7", "which_is": "C in C4H10AlO4, bonded to 2 O and 2 C", "atoms_like_it_with_itself": 1, "bond_lengths_ang": {"O": [1.38, 1.45], "C": [1.52, 1.53]}, "height_over_the_clean_face's_outermost_heavy_atom_ang": 3.2, "binding_energy_eV": {"r²SCAN": 291.77, "HSE06": 291.89, "PBEsol": 291.78}, "shifts": [{"from": "free AlMe2(OiPr)'s C bonded to H, O and 2 C", "eV": {"r²SCAN": -0.13, "HSE06": -0.05, "PBEsol": -0.16}, "initial-state_part_in_r²SCAN_eV": 0.82, "final-state_part_in_r²SCAN_eV": -0.95}], "in_r²SCAN": {"bader_charge_without_and_with_the_hole_e": [1.07, -0.04], "species'_gain_of_bader_electrons_with_the_hole": 0.1, "correction_for_the_hole's_images_already_included_eV": 2.63}}, {"line": "C 1s", "atom": "C8", "which_is": "C in C4H10AlO4, bonded to 3 H and C", "atoms_like_it_with_itself": 1, "bond_lengths_ang": {"H": [1.09, 1.09, 1.09], "C": [1.52]}, "height_over_the_clean_face's_outermost_heavy_atom_ang": 4.5, "binding_energy_eV": {"r²SCAN": 288.67, "HSE06": 288.68, "PBEsol": 288.68}, "shifts": [{"from": "free AlMe2(OiPr)'s C bonded to 3 H and C", "eV": {"r²SCAN": -1.63, "HSE06": -1.62, "PBEsol": -1.64}, "initial-state_part_in_r²SCAN_eV": -0.83, "final-state_part_in_r²SCAN_eV": -0.8}], "in_r²SCAN": {"bader_charge_without_and_with_the_hole_e": [0.02, -1.08], "species'_gain_of_bader_electrons_with_the_hole": 0.09, "correction_for_the_hole's_images_already_included_eV": 2.78}}, {"line": "C 1s", "atom": "C9", "which_is": "C in C4H10AlO4, bonded to 3 H and C", "atoms_like_it_with_itself": 1, "bond_lengths_ang": {"H": [1.09, 1.09, 1.09], "C": [1.53]}, "height_over_the_clean_face's_outermost_heavy_atom_ang": 3.2, "binding_energy_eV": {"r²SCAN": 289.02, "HSE06": 289.04, "PBEsol": 289.04}, "shifts": [{"from": "free AlMe2(OiPr)'s C bonded to 3 H and C", "eV": {"r²SCAN": -1.27, "HSE06": -1.26, "PBEsol": -1.29}, "initial-state_part_in_r²SCAN_eV": -0.31, "final-state_part_in_r²SCAN_eV": -0.96}], "in_r²SCAN": {"bader_charge_without_and_with_the_hole_e": [-0.01, -1.09], "species'_gain_of_bader_electrons_with_the_hole": 0.08, "correction_for_the_hole's_images_already_included_eV": 2.65}}, {"line": "O 1s", "atom": "O10", "which_is": "surface O bonded to H and 2 Al, and to Al of the species", "atoms_like_it_with_itself": 1, "bond_lengths_ang": {"H": [0.98], "Al": [1.88, 2.23], "species Al": [1.91]}, "hydrogen_bonds": ["donated to O, 1.94 Å from the H", "donated to O, 2.17 Å from the H"], "height_over_the_clean_face's_outermost_heavy_atom_ang": 0.2, "binding_energy_eV": {"r²SCAN": 536.13, "HSE06": 536.05, "PBEsol": 536.08}, "shifts": [{"from": "the substrate's own line", "eV": {"r²SCAN": 1.89, "HSE06": 1.89, "PBEsol": 1.74}, "initial-state_part_in_r²SCAN_eV": 1.31, "final-state_part_in_r²SCAN_eV": 0.58}], "in_r²SCAN": {"bader_charge_without_and_with_the_hole_e": [-1.55, -0.94], "correction_for_the_hole's_images_already_included_eV": 2.27}}, {"line": "O 1s", "atom": "O11", "which_is": "surface O bonded to 2 Al, and to Al of the species", "atoms_like_it_with_itself": 1, "bond_lengths_ang": {"Al": [1.8, 1.88], "species Al": [1.78]}, "hydrogen_bonds": ["accepted from O, 2.15 Å from the H"], "height_over_the_clean_face's_outermost_heavy_atom_ang": -0.1, "binding_energy_eV": {"r²SCAN": 533.77, "HSE06": 533.7, "PBEsol": 533.88}, "shifts": [{"from": "the substrate's own line", "eV": {"r²SCAN": -0.47, "HSE06": -0.45, "PBEsol": -0.46}, "initial-state_part_in_r²SCAN_eV": -0.79, "final-state_part_in_r²SCAN_eV": 0.32}], "in_r²SCAN": {"bader_charge_without_and_with_the_hole_e": [-1.64, -0.93], "correction_for_the_hole's_images_already_included_eV": 2.27}}], "agreement_of_the_functionals": {"shifts_whose_sign_they_agree_on": 14, "shifts_whose_sign_they_disagree_on": 0, "other_shifts_within_0.1_eV_of_zero_in_one_or_more": 2, "their_mean_span": "0.12 eV, or 5% of the shifts' mean size"}, "clean_face's_top_atoms'_binding_energies_in_r²SCAN_eV": ["O bonded to H and 2 Al, 0.0 Å deep: 535.89", "Al bonded to 6 O, 0.9 Å deep: 77.47", "Al bonded to 6 O, 1.2 Å deep: 77.80", "O bonded to 4 Al, 2.2 Å deep: 534.48"], "structure": {"about": "In Å, with z along the outward normal. The atoms with lines are numbered, and the rest of the species and the slab's nearest atoms follow.", "cell_ang": [[12.576, 0.0, 0.0], [-6.288, 10.891, 0.0], [0.0, 0.0, 22.0]], "atoms": ["Al1 0.00 0.00 0.00", "O2 -1.53 0.44 0.89", "C3 1.38 -0.20 1.39", "O4 -1.64 -3.72 1.26", "O5 -2.55 -1.62 1.38", "O6 -1.25 -2.40 1.39", "C7 -2.25 -0.27 1.83", "C8 -1.58 -0.30 3.19", "C9 -3.67 0.30 1.92", "O10 0.15 1.50 -1.17", "O11 -0.68 -0.90 -1.38", "H 1.15 0.34 2.31", "H 2.36 0.13 1.04", "H 1.50 -1.26 1.68", "H -4.23 -0.16 2.73", "H -4.19 0.11 0.98", "H -3.59 1.38 2.09", "H -1.74 -3.80 0.27", "H -0.59 -0.76 3.13", "H -1.47 0.72 3.56", "H -2.18 -0.87 3.90", "H -0.72 1.94 -1.24", "O -1.73 -3.67 -1.34", "H -2.51 0.93 -0.45", "Al -2.23 -0.57 -2.22", "Al 0.39 -0.10 -2.70", "Al 1.31 2.56 -2.20", "H -3.11 -1.79 -0.43", "H -0.99 -3.03 -1.37", "H -5.21 0.95 -0.48", "O 1.75 -0.52 -1.40", "H 2.51 0.09 -1.34", "O -1.15 0.41 -3.54", "H -4.22 -3.77 -0.46", "O -5.27 0.56 -1.35", "O -2.66 0.99 -1.42", "H 2.98 2.26 -0.45", "O -1.98 -2.01 -3.50", "O 0.91 4.10 -1.33", "O 1.58 1.12 -3.48", "O 0.84 -1.67 -3.53", "O -0.07 3.02 -3.46", "O 2.84 2.08 -1.38", "H 0.33 -5.47 -0.47", "O -1.62 3.65 -1.36"]}, "run_times": ["the ground state of a slab in VASP, in PBEsol and then r²SCAN and then HSE06, with its answer to a field (172 atoms): 2,782 s on 16 vCPUs (AMD EPYC).", "a core hole of a slab in VASP, in PBEsol and then r²SCAN and then HSE06, 11 runs (172 atoms): 793 to 1,475 s each on 16 vCPUs (AMD EPYC, Intel Xeon)."]}